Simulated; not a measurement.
{"what": "The least recoil energy that knocks HfCl₃ off a surface, as in sputtering and in the ion step of plasma atomic layer etching", "surface": "amorphous HfO₂ with 6.7 OH per nm², then modified (added HCl: 6 in the cell, or 5.0 per nm²)", "kick": "It's given to the group HfCl₃, led by its Hf, with ligands that it shared with its neighbours, along the outward normal. All its atoms get the same velocity, whereas a real collision usually hits one. Of a recoil of the Hf alone, only 63% would be the motion of the group as a whole, so its threshold could be quite different.", "series": "Other records change the material, its ending, the modifier, its coverage, the kicked atoms or the angle.", "method": "Born–Oppenheimer molecular dynamics in plane-wave PAW DFT, with r²SCAN in VASP, a cutoff of 400 eV and no dipole correction. It has Γ alone, Gaussian smearing of 0.08 eV, whose free energy it follows, and the PAW files Cl, H, Hf_pv and O.", "search": "The kicked atoms are given one common velocity, and the rest start still, at 0 K. Velocity Verlet moves them on VASP's forces, with no thermostat and a time step that keeps each move under about 0.1 Å. As bonds stretch, the electrons are solved again from spin-polarised starts, and a lower state is taken. A trial near the threshold then goes back to about where that state became the lower. The energy that it still gains is added to the outward motion of the kicked atoms and their ligands. A trial ends once the leading atom has turned back, or has come clear, with whatever it carries, by 2.5 Å more than the covalent radii's sum and at least 4 Å, or by 0.8 Å less once it's over the whole slab and pulled by under 0.2 eV/Å. One that does neither in 1.6 ps or 700 steps (or in twice that, if it was then still rising), or that nears the slab's next image, counts as not leaving. One that is clear counts as leaving if it has energy to spare. That is its kinetic energy along the normal, less the binding that remains and the numerical drift of the total energy, of which a hot molecule, or one with atoms that weren't kicked, is charged only its rise's share. The binding comes from the slab and the fragment calculated apart, each neutral and as it stands. Kicks are tried until one that takes it off and one that doesn't lie within 6%. That assumes that a stronger kick never does less, which can fail where the atom runs into others or can take them with it. Where that seemed likely, a weaker kick was tried too.", "limits": "This is one site and one direction, and counts only the first flight. What leaves is taken to be neutral, and the electrons stay in their lowest state that was found. Their total spin is free to change, which a real flight may be too quick for, and would then cost more. There are no vibrations, which would spread the threshold, and no spin–orbit coupling, which would lower it for a heavy open-shell atom. It isn't the ion energy at which sputtering begins, since an ion passes on only part of its energy, and that has to be turned outwards.", "check_against_measurements": "Three thresholds in r²SCAN were checked against electron-beam damage. A threshold's largest part is the energy to free an atom, which was checked by 24 elements' cohesive energies, without zero-point or spin–orbit terms. In r²SCAN those are a mean of 0.36 eV (6%) off, and the differences between elements 0.51 eV (25%), of which 94% have the right sign. The three thresholds meet the marks that were set beforehand, and those differences miss theirs, of 20%. Neither check has a surface of this sort, so it's unchecked.", "slab": "Hf₂₈Cl₆H₂₀O₆₃, over 119 Å². The slab was cut from a glass that the learned potential PET-MAD-S 1.6 quenched from the melt, and that r²SCAN+rVV10 relaxed to zero stress. Its lower part is held, and carries three split water molecules. That potential placed the water, and annealed the slab, and r²SCAN+rVV10 then chose among several forms. Of the surface before its modification: This is one patch of 1.2 nm² of one glass, whose sites differ from each other and from other patches'. The modified layer is the lowest, in r²SCAN+rVV10 in our DFT code, of those that learned potentials proposed after 11,761 trial structures. A plasma leaves a layer that is less ordered, and often thicker. Its lattice is r²SCAN+rVV10's, from our DFT code. Its free atoms were relaxed in r²SCAN in VASP, to a largest force of 0.04 eV/Å.", "threshold_in_r²SCAN": {"eV": 7.93, "between_eV": [7.729, 8.154], "found": "where the spare energy vanishes, by interpolation", "the_Hf_leaves_just_above_it_as": "HfCl₃(OH)"}, "the_kicked_atoms": {"about": "In r²SCAN, before the kick. Bonds are judged by distance, up to 1.25 times the covalent radii's sum, but none is counted between a compound's cations, and only one for an H on a non-metal. Bader's charges scatter by about 0.1 e between like atoms.", "kicked_mass_Da": 284.8, "depth_of_the_Hf_under_the_highest_atom_Å": 1.85, "bonds_to_the_rest_Å": {"Hf–O": [2.01, 2.09, 2.11, 2.32], "Cl–Hf": [2.66]}, "bonds_within_the_group_Å": {"Hf–Cl": [2.48, 2.56, 2.67]}, "Bader_charges_e": {"the_kicked_Hf": 2.56, "the_whole_group": 0.48, "mean_of_the_atoms_that_hold_it": {"Hf": 2.59, "O": -1.3}}, "the_slab's_gap_on_these_k_points_eV": 4.38}, "frozen_removal_energy": {"about": "The energy to take the kicked atoms far away with every atom frozen, theirs and the slab's, as single points on the r²SCAN structure. The slab and the free atoms are each neutral, and each the lowest that a few starting spins led to. The other methods start from r²SCAN's electronic states, and only rVV10 has long-range dispersion. Nothing relaxes, so it's more than a desorption energy.", "eV": {"r²SCAN": 14.01, "r²SCAN+rVV10": 14.62, "PBEsol": 13.79, "RPBE": 11.31, "HSE06": 13.72}, "the_methods": "agree that it costs energy", "spread_eV": 3.3, "spread_%_of_r²SCAN's": 23.6, "moments_in_r²SCAN_μB": {"free HfCl₃": 1, "the slab that is left": 1.0}}, "trials_in_r²SCAN": [{"kick_eV": 7.326, "outcome": "HfCl₃(OH) comes clear, but would fall back", "after_fs": 795, "steps_calculated": 530, "highest_rise_of_the_group's_centre_Å": 4.17, "binding_that_remains_eV": 0.06, "spare_eV": -0.01, "drift_of_the_total_energy_%_of_the_kick": 15.5}, {"kick_eV": 7.729, "outcome": "HfCl₃(OH) comes clear, but would fall back", "after_fs": 697, "steps_calculated": 543, "highest_rise_of_the_group's_centre_Å": 4.13, "binding_that_remains_eV": 0.07, "spare_eV": -0.13, "drift_of_the_total_energy_%_of_the_kick": 23.4}, {"kick_eV": 8.154, "outcome": "HfCl₃(OH) leaves", "after_fs": 495, "steps_calculated": 359, "highest_rise_of_the_group's_centre_Å": 4.22, "binding_that_remains_eV": 0.16, "spare_eV": 0.14, "drift_of_the_total_energy_%_of_the_kick": 11.7}, {"kick_eV": 8.602, "outcome": "HfCl₃(OH) leaves", "after_fs": 484, "steps_calculated": 345, "highest_rise_of_the_group's_centre_Å": 4.67, "binding_that_remains_eV": 0.11, "drift_of_the_total_energy_%_of_the_kick": 9.9}, {"kick_eV": 9.075, "outcome": "HfCl₃(OH) leaves", "after_fs": 411, "steps_calculated": 288, "highest_rise_of_the_group's_centre_Å": 4.64, "binding_that_remains_eV": 0.0, "spare_eV": 0.93, "drift_of_the_total_energy_%_of_the_kick": 7.3}, {"kick_eV": 11.95, "outcome": "HfCl₃(OH) leaves", "after_fs": 267, "steps_calculated": 178, "highest_rise_of_the_group's_centre_Å": 4.78, "kinetic_energy_along_the_normal_eV": 3.55, "binding_that_remains_eV": 0.12, "spare_eV": 3.29, "drift_of_the_total_energy_%_of_the_kick": 4.0}, {"kick_eV": 19.91, "outcome": "HfCl₃(OH) leaves", "after_fs": 191, "steps_calculated": 128, "highest_rise_of_the_group's_centre_Å": 5.45, "kinetic_energy_along_the_normal_eV": 10.98, "binding_that_remains_eV": -0.02, "spare_eV": 10.79, "drift_of_the_total_energy_%_of_the_kick": 2.2}], "the_slowest_flight_that_left": {"about": "In r²SCAN, after the kick of 8.154 eV. The rise, the kinetic energy and the pull are along the normal, for the centre of mass of the kicked atoms with any ligands that hung on them, less any that have broken away. Their moment is that within the PAW spheres, which hold only part of it.", "columns": ["fs", "rise_Å", "kinetic_energy_eV", "the_cell's_potential_energy_eV", "pull_back_eV_per_Å", "moment_μB"], "rows": [[23.8, 0.53, 6.07, 1.58, 5.57, 0.0], [50.8, 1.01, 3.58, 3.38, 4.23, 0.0], [88.3, 1.52, 2.11, 4.9, 2.12, 0.0], [134.8, 2.0, 1.22, 5.57, 1.53, 0.0], [200.8, 2.5, 0.76, 5.68, 0.35, 0.0], [274.44, 3.0, 0.58, 5.31, -1.02, 0.0], [360.56, 3.5, 0.36, 5.5, 0.36, 0.0], [455.29, 4.01, 0.39, 5.57, -0.05, 0.0]], "hardest_pull_eV_per_Å": 5.58, "at_a_rise_of_Å": 0.62, "as_HfCl₃(OH)_comes_clear": {"angle_from_the_normal_deg": 21, "kinetic_energy_of_its_sideways_motion_eV": 0.06, "kinetic_energy_of_its_rotation_and_vibration_eV": 0.85, "kinetic_energy_of_the_slab_eV": 1.77, "largest_move_of_an_atom_of_the_slab_Å": 3.91}}, "tests_of_the_method": {"The frozen removal energy in r²SCAN on a shifted 2×2 mesh": {"eV": 14.01, "difference_eV": 0.0, "difference_%": 0.0}, "The whole search in PBEsol, on the slab relaxed in it at the same lattice": {"eV": 7.11, "difference_eV": -0.82, "difference_%": -10.3, "between_eV": [6.922, 7.303]}, "The whole search in RPBE, on the slab relaxed in it at the same lattice": {"eV": 4.58, "difference_eV": -3.35, "difference_%": -42.3, "between_eV": [4.508, 4.65]}}, "structure": {"about": "In Å, with atoms counted from 0.", "cell": [[11.045, 0.0, 0.0], [-0.301, 10.819, 0.0], [0.0, 0.0, 27.1]], "symbols": ["O", "O", "O", "Hf", "Hf", "O", "O", "O", "Hf", "O", "Hf", "Hf", "O", "O", "O", "O", "O", "Hf", "O", "Hf", "Hf", "O", "O", "O", "O", "O", "O", "Hf", "O", "O", "Hf", "O", "Hf", "Hf", "O", "Hf", "O", "O", "O", "Hf", "O", "H", "H", "O", "H", "H", "O", "H", "H", "O", "Hf", "O", "O", "O", "O", "O", "Hf", "Hf", "O", "O", "Hf", "O", "O", "Hf", "O", "O", "O", "O", "Hf", "O", "Hf", "O", "Hf", "O", "O", "O", "O", "Hf", "O", "Hf", "O", "Hf", "Hf", "O", "O", "O", "O", "Hf", "O", "O", "O", "O", "Hf", "O", "O", "O", "O", "H", "H", "H", "H", "H", "Cl", "H", "Cl", "Cl", "H", "H", "H", "H", "H", "Cl", "H", "Cl", "H", "Cl", "H"], "positions": [[4.261, 1.958, 4.916], [9.528, 8.735, 4.066], [10.165, 4.413, 4.75], [1.026, 4.792, 4.981], [-0.088, 9.996, 4.558], [4.146, 7.474, 2.655], [6.901, 8.256, 4.61], [1.971, 3.436, 3.627], [3.057, 7.979, 4.209], [5.046, 4.194, 6.951], [2.333, 1.742, 4.914], [5.618, 2.347, 6.356], [9.872, 0.572, 5.287], [7.57, 2.533, 5.751], [1.544, 9.102, 3.87], [0.983, 5.385, 6.872], [2.018, 6.307, 4.3], [8.725, 8.243, 5.782], [9.403, 6.454, 6.39], [8.717, 4.309, 6.109], [5.617, 9.168, 6.042], [10.53, 9.066, 6.431], [4.279, 2.08, 8.061], [5.564, 0.263, 6.567], [1.72, 0.124, 5.932], [3.958, 7.954, 6.117], [6.887, 7.56, 6.973], [8.797, 1.012, 6.78], [7.66, 9.826, 6.836], [9.74, 2.813, 7.216], [-0.152, 6.857, 7.828], [7.726, 4.499, 7.956], [0.732, 10.249, 7.7], [0.517, 3.438, 7.92], [1.548, 3.061, 6.13], [6.206, 5.764, 7.69], [1.466, 8.172, 7.661], [6.846, 1.814, 8.203], [5.192, 9.052, 8.168], [3.387, 7.977, 8.179], [6.962, 5.309, 5.578], [6.879, 6.044, 4.958], [6.892, 8.544, 3.691], [1.034, 0.885, 3.479], [0.503, 1.544, 3.021], [2.618, 3.776, 3.006], [4.565, 9.685, 4.312], [4.377, 10.627, 4.22], [3.936, 6.808, 2.0], [4.181, 6.158, 8.349], [4.008, 3.931, 8.778], [9.381, 8.13, 8.778], [10.013, 0.2, 8.197], [10.293, 5.06, 8.583], [5.752, 4.398, 9.576], [2.804, 10.145, 8.549], [5.25, 0.339, 8.643], [7.346, 8.691, 8.783], [1.053, 1.496, 8.386], [3.816, 2.833, 10.591], [7.409, 3.213, 9.585], [-0.017, 3.142, 10.149], [0.392, 6.917, 9.985], [4.161, 5.07, 13.23], [6.8, 6.855, 9.483], [0.446, 9.898, 9.706], [4.372, 0.215, 10.52], [6.691, 10.471, 9.554], [10.704, 1.095, 9.905], [8.276, 4.69, 10.79], [10.233, 5.14, 10.549], [8.807, 1.799, 10.17], [2.324, 9.998, 10.57], [2.05, 4.123, 9.187], [6.448, 2.006, 10.986], [7.903, 8.714, 10.861], [2.895, 8.067, 10.281], [10.02, 8.623, 10.729], [5.709, 5.579, 11.914], [7.464, 6.628, 11.406], [8.339, -5.376, 13.362], [7.873, 0.304, 11.237], [4.758, 1.622, 11.918], [1.568, 1.127, 11.134], [9.557, 10.577, 11.196], [5.966, 10.897, 12.556], [0.753, 5.028, 11.767], [1.89, 3.41, 11.163], [9.467, 6.806, 11.497], [3.13, 5.19, 11.51], [3.386, 7.028, 13.067], [0.942, 8.794, 11.889], [1.836, 6.778, 11.597], [0.809, 6.931, 13.609], [3.195, 2.983, 12.905], [8.25, 12.194, 13.058], [6.827, 7.912, 13.07], [6.673, -3.362, 13.83], [3.31, 7.585, 13.853], [2.75, 2.744, 13.738], [9.181, 12.498, 13.227], [0.979, 6.173, 14.204], [2.529, 4.83, 15.082], [7.716, -5.26, 14.111], [3.327, -0.243, 13.169], [5.557, 6.19, 15.067], [0.756, 9.069, 12.804], [-0.1, 7.301, 13.749], [1.248, 1.084, 12.069], [5.525, 5.148, 11.022], [7.725, 12.222, 13.867], [5.803, 3.065, 13.891], [7.671, 8.334, 13.421], [9.559, 8.892, 13.728], [5.681, 10.043, 12.908], [0.273, 2.467, 13.296], [8.281, -6.317, 13.133]], "held_atoms": [0, 1, 2, 3, 4, 5, 6, 7, 8, 9, 10, 11, 12, 13, 14, 15, 16, 17, 18, 19, 20, 21, 22, 23, 24, 25, 26, 27, 28, 29, 30, 31, 32, 33, 34, 35, 36, 37, 38, 39, 40, 41, 42, 43, 44, 45, 46, 47, 48], "kicked_atoms": [63, 102, 105, 111], "direction_of_the_kick": [0, 0, 1], "moves_of_over_0.2_Å_by_the_end_of_the_trial_at_8.154_eV": {"O 61": [0.01, -0.1, 0.22], "Hf 63": [0.71, 0.19, 4.63], "O 69": [0.07, -0.2, 0.06], "Hf 70": [0.12, -0.05, 0.21], "O 75": [0.18, 0.25, -0.01], "O 78": [-0.08, 0.2, 0.29], "Hf 79": [-0.13, -0.4, -0.05], "O 80": [0.17, 0.17, 0.35], "O 83": [-0.04, -0.01, 0.22], "O 84": [0.22, 0.03, 0.23], "O 86": [0.22, -0.04, 0.1], "O 89": [0.23, -0.07, -0.72], "O 90": [0.34, -2.78, 3.59], "O 91": [0.13, -0.2, 0.06], "Hf 92": [0.35, -0.19, -0.34], "O 93": [2.62, 0.07, -0.48], "O 95": [0.0, -0.17, 0.14], "H 97": [0.16, 0.05, -0.16], "H 98": [-0.32, -2.94, 2.3], "H 99": [0.21, -0.1, -0.09], "H 101": [3.31, 0.13, -1.02], "Cl 102": [1.78, 0.33, 5.01], "H 103": [1.62, 0.58, -0.38], "Cl 104": [0.15, -0.14, 0.17], "Cl 105": [-0.73, 1.17, 1.57], "H 106": [0.28, -0.4, 0.11], "H 107": [3.86, 0.52, -0.25], "H 108": [-0.08, -0.07, 0.2], "H 109": [-0.57, 0.33, 0.5], "Cl 111": [1.26, 1.42, 4.0], "H 112": [0.16, -0.06, -0.14], "Cl 113": [0.16, -0.18, -0.12], "Cl 115": [-0.2, 0.23, 0.27], "H 116": [0.48, 0.24, 0.91]}}, "run_times": ["r²SCAN relaxation in VASP (117 atoms): 564 s on 32 vCPUs (Intel Xeon).", "single point in VASP (r²SCAN), 11 runs (111 to 117 atoms): 51 to 883 s each on 32 vCPUs (AMD EPYC, Intel Xeon).", "single points of a free atom or molecule in VASP, in several spin states (r²SCAN), 8 runs (4 to 6 atoms): 135 to 679 s each on 16 vCPUs (AMD EPYC, Intel Xeon).", "a leg of a r²SCAN trajectory in VASP, 24 runs (117 atoms): 1,184 to 4,865 s each on 32 vCPUs (AMD EPYC, Intel Xeon).", "PBEsol relaxation in VASP (117 atoms): 388 s on 32 vCPUs (AMD EPYC).", "a leg of a PBEsol trajectory in VASP, 9 runs (117 atoms): 252 to 4,639 s each on 32 vCPUs (AMD EPYC, Intel Xeon).", "single point in VASP (PBEsol), 3 runs (111 atoms): 269 to 392 s each on 32 vCPUs (AMD EPYC).", "single points of a free atom or molecule in VASP, in several spin states (PBEsol), 3 runs (6 atoms): 118 to 217 s each on 16 vCPUs (AMD EPYC).", "RPBE relaxation in VASP (117 atoms): 866 s on 32 vCPUs (Intel Xeon).", "a leg of a RPBE trajectory in VASP, 14 runs (117 atoms): 79 to 4,527 s each on 32 vCPUs (AMD EPYC, Intel Xeon).", "single point in VASP (RPBE), 5 runs (105 to 111 atoms): 154 to 304 s each on 32 vCPUs (Intel Xeon).", "single points of a free atom or molecule in VASP, in several spin states (RPBE), 5 runs (6 to 12 atoms): 122 to 245 s each on 16 vCPUs (AMD EPYC, Intel Xeon).", "single points in VASP (r²SCAN, r²SCAN+rVV10, PBEsol, RPBE), 2 runs (113 to 117 atoms): 176 to 395 s each on 32 vCPUs (AMD EPYC, Intel Xeon).", "single points of a free atom or molecule in VASP, in several spin states (r²SCAN, r²SCAN+rVV10, PBEsol, RPBE) (4 atoms): 384 s on 16 vCPUs (AMD EPYC).", "r²SCAN single point in VASP, with Bader's charges by critic2 (117 atoms): 220 s on 32 vCPUs (Intel Xeon).", "single points in VASP (r²SCAN, HSE06), 2 runs (113 to 117 atoms): 899 to 1,772 s each on 32 vCPUs (AMD EPYC).", "single points of a free atom or molecule in VASP, in several spin states (r²SCAN, HSE06) (4 atoms): 401 s on 16 vCPUs (AMD EPYC)."]}